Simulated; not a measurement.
{"formula": "Li4PmDy3Se8", "space_group": "R-3m", "property": "effective masses", "method": {"name": "r²SCAN without spin–orbit coupling or phonons, as the bare bands' conductivity masses, averaged over each edge's carriers at 300 K", "program": "Our DFT code and BoltzTraP2 26.3.1", "known_error": "We have no test with 4f electrons in the core, and in our tests against HSE06 with spin–orbit coupling, r²SCAN's mean masses were 8% off for the electrons of 12 semiconductors and 13% off for the holes of nine, which were mostly too light."}, "notes": ["A carrier's mass is the harmonic mean over directions.", "The distance to the next band is the least at one k-point, among the states within 0.1 eV of the edge.", "Real 4f levels, which are left out, can lie within the gap, and then take the place of a band edge.", "The calculated cell is nearly 4 copies of a smaller one. That folds the bands, so the next band can be the same one, brought from another wavevector.", "The remaining notes are on the crystal's structure and ground state.", "Pm and Dy are calculated as trivalent, with their 4f electrons held in the core, so those moments and levels are left out. Their PAW files are pslibrary's, regenerated with an added f projector that was set by agreement with VASP.", "The gap in r²SCAN is typically 20 to 30% too narrow, by our tests."], "values": {"electron_mass_mₑ": 0.49, "electron_masses_by_direction_mₑ": {"in the ab plane": 0.45, "along c": 0.59}, "electron_density_of_states_mass_mₑ": 0.95, "effective_density_of_conduction_states_at_300_K_per_cm3": 2.3e+19, "distance_to_the_next_conduction_band_eV": 0.0, "hole_mass_mₑ": 0.77, "hole_masses_by_direction_mₑ": {"in the ab plane": 1.9, "along c": 0.35}, "hole_density_of_states_mass_mₑ": 2.1, "effective_density_of_valence_states_at_300_K_per_cm3": 7.4e+19, "distance_to_the_next_valence_band_eV": 0.05}, "structure": {"cell": {"a": 8.168, "c": 19.493}, "sites": [["Li", "3a", 0, 0, 0], ["Li", "9e", 0.5, 0, 0], ["Pm", "3b", 0, 0, 0.5], ["Dy", "9d", 0.5, 0, 0.5], ["Se", "6c", 0, 0, 0.2501], ["Se", "18h", 0.1636, 0.8364, 0.0822]], "relaxed_in": "r²SCAN", "starting_structure": "a calculated one from the Alexandria database"}, "ground_state": {"method": "r²SCAN", "program": "our DFT code", "energy_above_hull_meV_per_atom": 2, "magnetic_order_without_4f_moments": "none"}, "notes_on_the_results": {"notes": ["Two bands meet at the conduction bottom, to within 5 meV."]}, "run_times": {"this_property": ["Our DFT code, r²SCAN single point with band energies, 2 runs (16 atoms, 3×3×3 k-mesh): 10 s (bands at 1 k-point) and 17 s (bands at 19 k-points) on 4 vCPUs (Intel Xeon).", "Our DFT code, r²SCAN single point with band energies, 5 runs (16 atoms, 3×3×3 k-mesh): from 19 s (bands at 110 k-points) to 50 s (bands at 320 k-points) on 16 vCPUs (Intel Xeon), summing to 2.8 min.", "BoltzTraP2, band interpolation and Boltzmann transport (16 atoms, 6 bands, 608 irreducible k-points): 10 s on 4 vCPUs (AMD EPYC).", "Together these used 48 vCPU-minutes."]}}